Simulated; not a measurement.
{"formula": "CrF4", "space_group": "C2/c", "property": "relaxed structure and formation energy", "method": {"name": "r²SCAN+U+rVV10 (U = 1 eV on Cr)", "program": "dft", "known_error": "On oxides and halides with a U in our tests, it missed measured formation enthalpies by 0.03 eV per atom and volumes by 2% on average; but in 131 F-rich crystals, r²SCAN+rVV10, mostly without a U, made every volume smaller than the measured one, by 6% on average. Its competing phases and elements may have used any of our builds. Put on one zero, their energies agreed within 0.13 meV per atom in nine of ten, but about one magnetic run in fifty ended in another state."}, "notes": ["The hull is built from a list of measured and predicted phases of these elements, in the same method. Most of those were relaxed by a learned potential and then loosely by DFT, which in a few left the potential's cell as it was.", "The energies of the metals with a U, and of O₂, F₂ and Cl₂, each have a shift that is fitted to measured formation enthalpies.", "In our tests on fluorides of Cr and Co, the method favoured the metal's higher valence by about 0.2 eV per metal atom, which bears on the energy above the hull.", "A label such as Cr1 counts that element's sites, in the structure's order.", "The formation energy is relative to Cr's fitted energy and F₂'s fitted energy.", "In our tests on five chlorides and bromides, the gap in r²SCAN with a U was up to 1.5 eV too narrow. We have tested no fluoride, whose gap may be several eV too narrow.", "r²SCAN+U+rVV10 can choose the wrong magnetic order, or give one to a crystal that really has none."], "caution": "Some of these results are doubtful; see the notes after them.", "values": {"formation_energy_eV_per_atom": -2.604, "energy_above_hull_meV_per_atom": 0, "band_gap_eV": 1.32, "gap_is_direct": true, "least_direct_gap_eV": 1.32, "density_g_per_cm3": 3.64, "volume_Å3_per_atom": 11.68, "magnetic_order": "antiferromagnetic", "kind_of_order_is_decided_in_this_method": true, "net_moment_μB_per_formula_unit": 0.0, "dimensions_of_bonding": 1, "is_polar": false, "nearest_neighbours_Å": {"Cr–F": 1.7}, "neighbours": {"Cr1 and Cr2": "6 F at 1.70 to 1.94 Å [CrF₆ octahedron, uneven bonds, angles 81 to 101°]", "F1, F2, F4, F5 and F7": "2 Cr at 1.90 to 1.94 Å (134 to 146° apart)", "F3, F6, F8 and F9": "1 Cr at 1.70 to 1.71 Å"}, "shortest_distances_of_other_pairs_Å": {"Cr–Cr": 3.5}, "lowest_mixture_of_other_formulas": [{"formula": "CrF5", "space_group": "Pbcm", "share_of_atoms": 0.6, "formation_energy_eV_per_atom": -2.287, "structure_is_from": "the Materials Project"}, {"formula": "CrF3", "space_group": "R-3c", "share_of_atoms": 0.4, "formation_energy_eV_per_atom": -3.045, "structure_is_from": "the Materials Project"}], "energy_above_that_mixture_meV_per_atom": -14}, "measured": ["Measured at an unlisted temperature: a = 14.570 Å, b = 9.720 Å, c = 7.190 Å and β = 102.68° (Angew. Chem. Int. ed. 41, 1398, 2002; COD 1535142). The relaxed volume is 5.9% smaller. In the measured cell, the relaxed fractional coordinates put every atom within 0.15 Å of its measured place.", "Measured on CrF4 (amorphous): density 2.89 g/cm³.", "Measured on CrF4 (phase not stated): formation enthalpy -1248 kJ/mol.", "Measured on CrF4 (phase not stated): formation enthalpy -286.5 kcal/mol, or -2.485 eV/atom (298 K).", "Measured on CrF4 (P42/mnm): formation enthalpy -1203 kJ/mol, or -2.493 eV per atom (give or take 0.027, at 298 K, from gas-phase and heterogeneous equilibria).", "Measured: volume 12.42 Å³/atom (diffraction)."], "structure": {"cell": {"a": 14.182, "b": 9.485, "c": 7.118, "beta": 102.51}, "sites": [["Cr", "8f", 0.0028, 0.2398, 0.4971], ["Cr", "8f", 0.1913, 0.4978, 0.6156], ["F", "4e", 0, 0.3174, 0.25], ["F", "4e", 0, 0.8222, 0.25], ["F", "8f", 0.0664, 0.1008, 0.103], ["F", "8f", 0.0669, 0.4106, 0.6058], ["F", "8f", 0.109, 0.3503, -0.0011], ["F", "8f", 0.1143, 0.1683, 0.5101], ["F", "8f", 0.1855, 0.4298, 0.3617], ["F", "8f", 0.2098, 0.0976, 0.8906], ["F", "8f", 0.2443, 0.346, 0.7133]], "relaxed_in": "r²SCAN+U+rVV10 (U = 1 eV on Cr)", "before_relaxation": {"source": "a measured one from the Crystallography Open Database", "space_group": "C2/c", "cell": {"a": 14.57, "b": 9.72, "c": 7.19, "beta": 102.68}, "sites": [["Cr", "8f", 0.0024, 0.2412, 0.498], ["Cr", "8f", 0.1873, 0.4982, 0.6076], ["F", "4e", 0, 0.3089, 0.25], ["F", "4e", 0, 0.8123, 0.25], ["F", "8f", 0.0685, 0.1085, 0.0923], ["F", "8f", 0.0686, 0.4064, 0.5959], ["F", "8f", 0.104, 0.3555, 0.0015], ["F", "8f", 0.1082, 0.1645, 0.5114], ["F", "8f", 0.1819, 0.4384, 0.3542], ["F", "8f", 0.2195, 0.1012, 0.8956], ["F", "8f", 0.2428, 0.3519, 0.6957]]}}, "notes_on_the_results": {"notes": ["DFT reaches this structure both by itself and after a learned potential has taken the relaxation's first steps. No distortion of lower symmetry was looked for, except any that an order of spins or orbitals brings, so the crystal may be unstable against one.", "Its volume ends 6% smaller than in the measured structure from which it began. The calculation leaves out thermal and zero-point expansion.", "Through its 6 F, each Cr shares corners with 4 Cr (Cr–F–Cr 134 to 146°).", "The strongest bonds, judged by their lengths, form chains, and the shortest contact between those is F–F at 2.76 Å.", "Another structure of this formula, one from OQMD in space group P2_12_12_1, lies 1 meV per atom above the crystal, which counts as a tie, and has nearly the same volume.", "The relaxed crystal is itself among the listed phases, one from the Materials Project, and the Materials Project or the COD lists a sample in its space group.", "Occupations of the d shells' natural orbitals, out of 1 for each spin, with U = 1 eV on Cr: Cr1, majority 0.96 × 2, 0.37, 0.32, 0.27 and minority 0.30, 0.25, 0.21, 0.15, 0.14; Cr2, majority 0.96 × 2, 0.37, 0.33, 0.27 and minority 0.30, 0.25, 0.21, 0.15, 0.14.", "The electrons with a U may settle in several states, and this is the lowest that a search found in this cell.", "The band gap is direct, at the zone-boundary point k = (0.5, 0.5, −0.5). The valence bands are as high at Γ, to within 0.01 eV. Here k is in the reciprocal axes of the conventional cell."]}, "run_times": {"relaxation_and_ground_state": ["The learned potential PET-OMat, first guess at the structure, which DFT may not use (40 atoms): 12 s on 4 vCPUs (AMD EPYC).", "r²SCAN+U+rVV10 single point, 60 runs: from 7 s (40 atoms, 24 k-points, light settings) to 42 s (40 atoms, 24 k-points, spin-polarised, light settings) on 16 vCPUs, summing to 24 min.", "r²SCAN+U+rVV10 search for the lowest filling of the orbitals, 2 runs (40 atoms, 6 k-points, spin-polarised, light settings): 6.2 to 7.4 min each on 4 vCPUs (AMD EPYC).", "r²SCAN+U+rVV10 search for the lowest filling of the orbitals (40 atoms, 6 k-points, spin-polarised, light settings): 15 s on 16 vCPUs (AMD EPYC).", "r²SCAN+U+rVV10 relaxation, 9 runs (spin-polarised): from 19 s (40 atoms, 24 k-points, 2 steps) to 4.2 min (40 atoms, 96 k-points, 5 steps) on 16 vCPUs (AMD EPYC), summing to 11 min.", "r²SCAN+U+rVV10 single point with band energies, 2 runs (40 atoms, 96 k-points, spin-polarised): 73 s (bands at 74 k-points) and 89 s (bands at 108 k-points) on 16 vCPUs (AMD EPYC).", "Together these used 11 vCPU-hours."]}}